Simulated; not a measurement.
{"formula": "Ni8Ga2B", "space_group": "Immm", "property": "Bader charges", "method": {"name": "r²SCAN, with Bader's analysis of the density", "program": "our DFT code", "known_error": "In our tests on over 100 crystals, our DFT code's and VASP's mean charges of an element differed by 0.01 e in the median, and by about 0.3 e at most, in perchlorates, where our DFT code's match a calculation with all the electrons."}, "notes": ["Sites are numbered by element in the order of the structure's list, and are given only where an element's atoms differ by 0.05 e or more.", "A Bader charge is not an oxidation state: in a salt it's usually smaller, and in an alloy it also counts how the atoms share the space.", "Our own script averages the atoms' charges, and gives any maximum of the density on a bond between two like atoms of a non-metal or metalloid to those atoms.", "Electrons between the atoms, as in an electride, count as an atom's unless the density has a maximum there."], "caution": "The crystal's structure or ground state is in some doubt; see the notes after the results.", "values": {"mean_charges_e": {"Ni": -0.08, "Ga": 0.39, "B": -0.13}, "charges_of_unlike_sites_e": {"Ni1": 0.03, "Ni2": -0.1, "Ni3": -0.12}, "mean_basin_volumes_Å3": {"Ni": 11.0, "Ga": 11.1, "B": 7.3}}, "structure": {"cell": {"a": 3.986, "b": 5.035, "c": 11.717}, "sites": [["Ni", "4g", 0, 0.2457, 0], ["Ni", "4i", 0, 0, 0.1833], ["Ni", "8l", 0, 0.248, 0.3736], ["Ga", "4j", 0.5, 0, 0.3138], ["B", "2b", 0, 0.5, 0.5]], "relaxed_in": "r²SCAN", "starting_structure": "a calculated one from the Alexandria database"}, "ground_state": {"method": "r²SCAN", "program": "our DFT code", "energy_above_hull_meV_per_atom": 103, "magnetic_order": "antiferromagnetic"}, "notes_on_the_results": {"notes": ["The remaining notes are on the crystal's structure and ground state.", "DFT often gives a metal weak moments that the real one lacks, so this one's may not be real."]}, "run_times": {"this_property": ["Our DFT code, r²SCAN single point with Bader charges (22 atoms, 480 k-points, spin-polarised): 94 s on 16 vCPUs (Intel Xeon)."]}}